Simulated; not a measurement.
{"formula": "Ca5Al2Si2N8", "space_group": "Pbcn", "property": "lattice thermal conductivity", "of": {"temperature_K": 300}, "method": {"name": "the phonons' Boltzmann equation with three-phonon, four-phonon and isotope scattering, and wave-like tunnelling between branches, on forces from r²SCAN", "program": "The DFT code, phono3py 4.13 and FourPhonon 1.3, with our own scripts for the force constants", "known_error": "In our test of r²SCAN near 300 K on 44 crystals that are bonded in three dimensions, it lay typically 13% above single crystals' measured values and 50% above polycrystals', and one in ten was off by a factor of 2."}, "notes": ["The crystal is taken as perfectly ordered, and any mixing of its elements on one kind of site, as in a solid solution, would usually lower the conductivity, and greatly if their masses differ widely.", "The conductivity is a mean over directions, for the perfect lattice as it is at 0 K, whether or not that survives to this temperature.", "The force constants were fitted to the forces in 36 randomly displaced supercells, with Born charges found by perturbation theory with r²SCAN.", "The strongest bonds set the cubic forces' share, which says little of a loosely held atom.", "The carriers' medians are weighted by the heat that each mode carries, and that of the free path needn't be the product of the other two. These medians follow whichever modes still carry the heat, so more scattering can raise them.", "Branches are counted from the lowest at each wavevector.", "The phonons' mesh has 45 wavevectors, and a listed mode's share of the heat is that of all its equivalent wavevectors together. The modes nearest Γ also stand for the longer waves that the mesh misses, so their shares, and those of the lowest frequencies, depend on the mesh.", "Tunnelling between branches is in the conductivity, and is left out of the shares of the heat and of the medians.", "An element's sites are numbered in the order in which the structure lists them.", "Wavevectors q are in the reciprocal axes of the conventional cell.", "The remaining notes are on the crystal's structure and ground state.", "The gap in r²SCAN is typically 20 to 30% too narrow, by our tests."], "caution": "Some of these results are doubtful; see the notes after them.", "structure": {"cell": {"a": 9.225, "b": 6.141, "c": 15.448}, "sites": [["Ca", "4c", 0, 0.1384, 0.25], ["Ca", "8d", 0.141, 0.1259, 0.5748], ["Ca", "8d", 0.1976, 0.1698, 0.8964], ["Al", "8d", 0.1451, 0.411, 0.737], ["Si", "8d", 0.0065, 0.4064, 0.4294], ["N", "8d", 0.0188, 0.4275, 0.8385], ["N", "8d", 0.0466, 0.1409, 0.4097], ["N", "8d", 0.1409, 0.4858, 0.0052], ["N", "8d", 0.2242, 0.1362, 0.7328]], "relaxed_in": "r²SCAN", "starting_structure": "a calculated one from the Materials Project"}, "values": {"conductivity_W_per_m_K": 4.5, "conductivity_by_axis_W_per_m_K": null, "isotopically_pure_conductivity_W_per_m_K": 4.6, "conductivity_in_100_nm_grains_W_per_m_K": 3.3, "frequency_below_which_heat_is_carried_in_100_nm_grains_cm-1": {"50%": 90, "90%": 366}, "percent_of_heat_by_the_lowest_three_branches_in_100_nm_grains": 49, "lattice_thermal_diffusivity_mm2_per_s": 2.0, "isochoric_heat_capacity_MJ_per_m3_K": 2.29, "heat_carriers": {"median_free_path_nm": 35, "median_speed_km_per_s": 4.5, "median_lifetime_ps": 7.3, "percent_of_heat_capacity_that_carries_half_the_heat": 0.49}, "frequency_below_which_heat_is_carried_cm-1": {"50%": 72, "90%": 271}, "percent_of_heat_by_frequency_cm-1": {"0 to 50": 14, "50 to 100": 54, "100 to 150": 12, "150 to 200": 4, "200 to 250": 4, "250 to 300": 3, "300 to 350": 1, "350 to 400": 2, "400 to 450": 1, "over 450": 5}, "percent_of_heat_by_branch": {"1": 25, "2": 26, "3": 8, "4": 7, "5": 3, "6": 1, "7 to 204": 30}, "modes_that_carry_the_most_heat": [{"branch": 2, "at": "q = (0, 0, 1/3)", "equivalent_wavevectors": 2, "frequency_cm-1": 37, "speed_km_per_s": 5.0, "lifetime_ps": 51, "percent_of_heat": 8.7}, {"branch": 4, "at": "q = (0, 0, 1/3)", "equivalent_wavevectors": 2, "frequency_cm-1": 66, "speed_km_per_s": 8.8, "lifetime_ps": 12, "percent_of_heat": 6.0}, {"branch": 1, "at": "q = (0, 0, 1/3)", "equivalent_wavevectors": 2, "frequency_cm-1": 32, "speed_km_per_s": 4.5, "lifetime_ps": 42, "percent_of_heat": 5.5}, {"branch": 1, "at": "q = (1/3, 0, 1/3)", "equivalent_wavevectors": 4, "frequency_cm-1": 70, "speed_km_per_s": 4.5, "lifetime_ps": 9.5, "percent_of_heat": 4.0}, {"branch": 1, "at": "q = (1/3, 0, 0)", "equivalent_wavevectors": 2, "frequency_cm-1": 54, "speed_km_per_s": 4.2, "lifetime_ps": 16, "percent_of_heat": 3.8}, {"branch": 2, "at": "q = (0, 1/5, 0)", "equivalent_wavevectors": 2, "frequency_cm-1": 55, "speed_km_per_s": 4.7, "lifetime_ps": 15, "percent_of_heat": 3.8}, {"branch": 3, "at": "q = (0, 1/5, 0)", "equivalent_wavevectors": 2, "frequency_cm-1": 92, "speed_km_per_s": 7.5, "lifetime_ps": 5.8, "percent_of_heat": 3.7}, {"branch": 2, "at": "q = (1/3, 0, 0)", "equivalent_wavevectors": 2, "frequency_cm-1": 61, "speed_km_per_s": 4.7, "lifetime_ps": 12, "percent_of_heat": 3.6}], "heat_capacity_weighted_anharmonic_linewidth_percent_of_frequency": 1.7, "cubic_forces_at_classical_thermal_displacements_percent_of_harmonic": 14, "four_phonon_percent_of_heat_carrying_phonons_scattering": 11, "tunnelling_percent_of_conductivity": 17}, "ground_state": {"method": "r²SCAN", "program": "dft", "energy_above_hull_meV_per_atom": 0, "magnetic_order": "none"}, "notes_on_the_results": {"notes": ["The values by direction aren't settled, since the mesh of phonons is too coarse for them.", "The conductivity would be 16% higher without four-phonon scattering, and unchanged in the relaxation-time approximation.", "Our own correction for the longest sound waves, which phono3py's mesh samples poorly, gives 17% of the conductivity.", "The grains' walls are taken to scatter every phonon. The conductivity in grains includes 0.77 W/(m K) of tunnelling, which was calculated again with the walls' scattering added to the modes' widths.", "Tunnelling isn't calculated again for the mean values without four-phonon scattering and with one isotope of each element, but is held at 0.77 W/(m K).", "By the fitted force constants, the lowest optical mode at Γ is 91 cm⁻¹, moving the atoms mostly along a, with 43% of its kinetic energy on Ca (30% on Ca1), 27% on Al and 26% on N (13% on N1); and the lowest mode of the waves that double the cell, at q = (0, 0, 1/2), is 48 cm⁻¹, moving the atoms mostly along a, with 47% of its kinetic energy on Ca (19% on Ca3 and 19% on Ca2), 26% on N, 14% on Al and 12% on Si. A mode can be low because its atoms are heavy, so these shares needn't show which atom is held most loosely.", "A separate calculation of its harmonic spectrum, by frozen waves, found no imaginary mode at its own wavevectors."]}, "run_times": {"this_property": ["Drawing of randomly displaced supercells: 9 s on 4 vCPUs (AMD EPYC).", "r²SCAN single point, 40 runs: from 16 s (204 atoms, 2 k-points) to 2.7 min (340 atoms, 2 k-points) on 16 vCPUs, summing to 39 min.", "r²SCAN DFPT permittivity and Born charges with their ground state (68 atoms, 12 k-points, further k-points of its own for the field's response): 69 s on 16 vCPUs (AMD EPYC).", "phono3py and FourPhonon, phonon Boltzmann transport with three-phonon scattering and randomly sampled four-phonon processes, after a fit of force constants to given forces (68 atoms, 45 three-phonon q-points): 20 min on 16 vCPUs (AMD EPYC).", "Together these used 16 vCPU-hours."]}}